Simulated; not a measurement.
{"formula": "Cs2SiSe4", "space_group": "C2/m", "property": "electric field gradients and quadrupole couplings", "method": {"name": "r²SCAN+rVV10", "program": "dft", "known_error": "In our tests on 74 crystals, 83 quadrupole couplings of various elements lay typically 10% from the measured ones, and within 25% four times in five, though small ones can be far off."}, "notes": ["The gradients are for atoms at rest. Vzz is the tensor's principal value of largest size. A coupling is the size of eQVzz/h, for the isotope's tabulated quadrupole moment Q (Stone, IAEA, INDC(NDS)-0833, 2021). A site's number counts its element's sites in the structure's order.", "The remaining notes are on the crystal's structure and ground state.", "The gap in r²SCAN+rVV10 is typically 20 to 30% too narrow, by our tests."], "caution": "Some of these results are doubtful; see the notes after them.", "structure": {"cell": {"a": 15.162, "b": 7.577, "c": 10.027, "beta": 121.97}, "sites": [["Cs", "4i", 0.0878, 0, 0.3522], ["Cs", "4i", 0.3407, 0, 0.2186], ["Si", "4i", 0.3435, 0, 0.7997], ["Se", "4i", 0.1869, 0, 0.7687], ["Se", "4i", 0.3731, 0, 0.6072], ["Se", "8j", 0.0887, 0.2554, 0.0361]], "relaxed_in": "r²SCAN+rVV10", "starting_structure": "a measured one from the Crystallography Open Database"}, "values": {"sites": {"Cs1": {"Vzz_1e21_V_per_m2": 3.23, "asymmetry": 0.31, "Vzz_axis": "along a", "isotope": "133Cs", "quadrupole_coupling_size_MHz": 0.268, "highest_NQR_line_MHz": 0.057}, "Cs2": {"Vzz_1e21_V_per_m2": 2.32, "asymmetry": 0.27, "Vzz_axis": "at 51° to its shortest bond (to Se)", "isotope": "133Cs", "quadrupole_coupling_size_MHz": 0.193, "highest_NQR_line_MHz": 0.041}, "Si": {"Vzz_1e21_V_per_m2": -3.33, "asymmetry": 0.27}, "Se1": {"Vzz_1e21_V_per_m2": 26.9, "asymmetry": 0.17}, "Se2": {"Vzz_1e21_V_per_m2": 30.6, "asymmetry": 0.01}, "Se3": {"Vzz_1e21_V_per_m2": 49.9, "asymmetry": 0.85}}}, "ground_state": {"method": "r²SCAN+rVV10", "program": "dft", "energy_above_hull_meV_per_atom": 0, "magnetic_order": "none"}, "notes_on_the_results": {"notes": ["Where the asymmetry is near 1, Vzz's sign and axis say little."]}, "run_times": {"this_property": ["r²SCAN+rVV10 single point with electric field gradients (14 atoms, 96 k-points): 15 s on 16 vCPUs (AMD EPYC)."]}}